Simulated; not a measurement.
{"formula": "CaC6", "space_group": "R-3m", "property": "Seebeck coefficient against doping and temperature", "of": {"carriers": "electrons"}, "method": {"name": "Boltzmann equation at a constant relaxation time, on r²SCAN's bands with spin–orbit coupling", "program": "The DFT code and BoltzTraP2 26.3.1", "known_error": "In our tests on six undoped semimetals at 300 K, it had the wrong sign in four, and missed the measured coefficients by 9 to 177 μV/K. In later tests with the DFT code on ScAs and WSi₂, whose bands overlap by over 1 eV, it had the right signs, and missed their small coefficients by up to 7 μV/K. Our only test on a doped crystal whose bands overlap by over 0.1 eV in r²SCAN was Cu₃SbSe₄, which is really a semiconductor, and there it missed measured coefficients by up to 340 μV/K."}, "notes": ["Each mass is that of one parabolic band with as many electrons and the same conductivity or Seebeck coefficient. Those are of the electrons alone, and count the undoped crystal's own among them.", "The values without an axis are for grains of all orientations side by side.", "While one sign of carrier conducts, the coefficient depends on how the relaxation time changes with energy, and not on its length. The second set of values has scattering in proportion to the density of states, which in doped crystals missed measurements by more, nearly always falling short, and sometimes had the wrong sign. Among undoped semimetals it had the measured sign in CoSi, NbP, NbAs, TaAs and ScAs, but on r²SCAN's bands not in Fe₂VAl.", "Doping only moves the Fermi level in the static crystal's bands, which is crude at 10²¹ per cm³. Phonon drag and polarons are left out, and whether the crystal can be so doped or so heated isn't calculated."], "caution": "Some of these results are doubtful; see the notes after them.", "values": {"net_doping_per_cm3": [1e+18, 1e+19, 1e+20, 1e+21], "seebeck_coefficient_microvolt_per_K": {"300 K": [-2, -2, -2, -1], "600 K": [-3, -3, -3, -3], "900 K": [-5, -5, -5, -5]}, "seebeck_coefficient_with_scattering_by_density_of_states_microvolt_per_K": {"300 K": [-3, -3, -3, -5], "600 K": [-6, -6, -6, -7], "900 K": [-8, -8, -8, -9]}, "seebeck_coefficient_by_axis_microvolt_per_K": {"a": {"300 K": [-2, -2, -2, -2], "600 K": [-4, -4, -4, -4], "900 K": [-6, -6, -6, -5]}, "c": {"300 K": [2, 2, 2, 1], "600 K": [2, 2, 2, 1], "900 K": [1, 1, 1, 1]}}, "conductivity_over_relaxation_time_1e18_per_ohm_m_s": {"300 K": [740, 740, 740, 740], "600 K": [740, 740, 740, 740], "900 K": [730, 730, 740, 740]}, "conductivity_over_relaxation_time_by_axis_1e18_per_ohm_m_s": {"a": {"300 K": [990, 990, 990, 1000], "600 K": [990, 990, 990, 1000], "900 K": [980, 980, 990, 1000]}, "c": {"300 K": [240, 240, 240, 230], "600 K": [240, 240, 240, 230], "900 K": [240, 240, 240, 230]}}, "undoped_seebeck_coefficient_microvolt_per_K": {"300 K": -2, "600 K": -3, "900 K": -5}, "undoped_seebeck_coefficient_with_scattering_by_density_of_states_microvolt_per_K": {"300 K": -3, "600 K": -6, "900 K": -8}, "undoped_seebeck_coefficient_by_axis_microvolt_per_K": {"a": {"300 K": -2, "600 K": -4, "900 K": -6}, "c": {"300 K": 2, "600 K": 2, "900 K": 1}}, "undoped_conductivity_over_relaxation_time_1e18_per_ohm_m_s": {"300 K": 740, "600 K": 740, "900 K": 730}, "undoped_conductivity_over_relaxation_time_by_axis_1e18_per_ohm_m_s": {"a": {"300 K": 990, "600 K": 990, "900 K": 980}, "c": {"300 K": 240, "600 K": 240, "900 K": 240}}, "undoped_carriers_of_each_sign_per_cm3": {"300 K": 7.9e+21, "600 K": 8e+21, "900 K": 8e+21}, "fermi_level_above_the_conduction_band_bottom_eV": {"300 K": [2.23, 2.23, 2.23, 2.28], "600 K": [2.23, 2.23, 2.23, 2.28], "900 K": [2.23, 2.23, 2.23, 2.28]}, "conductivity_mass_in_electron_masses": {"300 K": [0.69, 0.69, 0.69, 0.7], "600 K": [0.69, 0.69, 0.69, 0.7], "900 K": [0.69, 0.69, 0.69, 0.7]}, "seebeck_mass_in_electron_masses": {"300 K": [0.8, 0.8, 0.8, 0.82], "600 K": [0.8, 0.8, 0.8, 0.81], "900 K": [0.8, 0.8, 0.8, 0.81]}, "highest_power_factor_over_relaxation_time_1e10_W_per_m_K2_s": {"300 K": 0.2, "600 K": 0.79, "900 K": 1.9}, "doping_at_that_power_factor_per_cm3": {"300 K": 6e+19, "600 K": 1e+17, "900 K": 1e+17}, "seebeck_coefficient_at_that_power_factor_microvolt_per_K": {"300 K": -2, "600 K": -3, "900 K": -5}, "overlap_of_these_bands_eV": 3.88}, "structure": {"cell": {"a": 4.329, "c": 13.371}, "sites": [["Ca", "3a", 0, 0, 0], ["C", "18g", 0.3332, 0, 0.5]], "relaxed_in": "r²SCAN", "starting_structure": "a calculated one from the Materials Cloud three-dimensional crystals database, as copied in the data set Massive Atomic Diversity"}, "ground_state": {"method": "r²SCAN", "program": "dft", "energy_above_hull_meV_per_atom": 37, "magnetic_order": "none"}, "notes_on_the_results": {"notes": ["The undoped crystal's own electrons and holes change the coefficient by 10 μV/K or more up to 10²⁰ per cm³ at 300 K, up to 10²¹ at 600 K and up to 10²¹ at 900 K, and the second set's often at heavier doping and lower temperature too. Those values hang on the overlap, and on giving electrons and holes the same relaxation time. r²SCAN can close a real gap. HSE06 gives these bands no gap.", "The bands have an overlap of 3.88 eV, against an overlap of 3.67 eV without spin–orbit coupling. A narrow gap or an overlap can change much with the method, and these results with it.", "Within 0.3 eV of their bottom, the conduction bands have minima at a point near k = (0, 0, 0.72) (2 valleys) and at a point near k = (0, 0, 0.53) (2 valleys). Here k is in the reciprocal axes of the conventional cell. Valleys with a barrier of under 15 meV between them count as one.", "BoltzTraP2 interpolated the bands from 711 k-points that symmetry leaves distinct, and misses further points in and around the overlap by about 8 meV.", "If the real crystal has a gap, even HSE06 may leave it too narrow or closed, since the structure was relaxed without one, which can move the bonds that set it.", "The undoped values hang on the overlap, and the coefficient above all on the assumption that electrons and holes have the same relaxation time.", "The highest power factor is sought among the dopings of 10¹⁷ to 10²¹ per cm³ that give the coefficient the carriers' own sign, and leave the Fermi level within 0.5 eV of the overlap. At 600 and 900 K it is still rising at one of those limits. At 300, 600 and 900 K its coefficient is under 100 μV/K in size, so the carriers' own conduction of heat would leave a poor thermoelectric."]}, "run_times": {"this_property": ["r²SCAN+SOC single point with band energies, 4 runs (7 atoms, 800 k-points): from 7 s (bands at 119 k-points) to 14 s (bands at 284 k-points) on 16 vCPUs (AMD EPYC), summing to 40 s.", "BoltzTraP2, band interpolation and Boltzmann transport (7 atoms, 7 bands, 711 irreducible k-points): 44 s on 4 vCPUs (Intel Xeon).", "BoltzTraP2, band interpolation and search for valleys (7 atoms, 7 bands, 711 irreducible k-points): 37 s on 4 vCPUs (Intel Xeon).", "Together these used 16 vCPU-minutes."]}}